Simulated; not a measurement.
{"formula": "SrAl", "space_group": "R-3m", "property": "one free layer's structure and bands, and the energy to peel it off the crystal", "method": {"name": "r²SCAN+rVV10", "program": "dft", "known_error": "In our tests its exfoliation energies lay within the wide scatter of measurements for three crystals and 35% under the one measurement for a fourth, and of gapless layers only graphene has been compared, whose work function it put 0.3 eV too low."}, "notes": ["The layer's values leave out spin–orbit coupling.", "The layer was relaxed with about 14 Å of vacuum between its images, keeping its symmetry, and wasn't tested for distortions or unstable vibrations. Its cell is converged to about 0.3% by its stress, with any steps made between relaxations in fixed cells.", "The space group and the ground state are the bulk crystal's, as are the sizes of the errors in the later notes, though their warnings about the method hold for the layer too."], "caution": "Some of these results are doubtful; see the notes after them.", "structure": {"free_layer": {"layer_group_in_its_standard_setting": "p6/mmm", "cell": {"a": 4.521, "b": 4.521, "gamma": 120.0}, "columns": ["element", "x", "y", "height_Å"], "atoms": [["Sr", 0.0, 0.0, -2.199], ["Sr", 0.0, 0.0, 2.199], ["Al", 0.3333, 0.6667, 0.0], ["Al", 0.6667, 0.3333, 0.0]], "relaxed_in": "r²SCAN+rVV10"}, "bulk_crystal": {"cell": {"a": 4.495, "c": 25.21}, "sites": [["Sr", "6c", 0, 0, 0.0903], ["Al", "6c", 0, 0, 0.3328]], "relaxed_in": "r²SCAN+rVV10", "starting_structure": "a calculated one from the Alexandria database"}}, "values": {"exfoliation_energy_meV_per_Å2": 44.2, "exfoliation_energy_meV_per_atom": 193, "layer_band_gap_eV": 0.0, "layer_states_at_fermi_level_per_eV_per_atom": 0.73, "layer_work_function_eV": 2.74, "layer_magnetic_order": "none", "layer_thickness_between_outermost_nuclei_Å": 4.4, "layer_strain_when_freed_percent": 0.6, "layer_spacing_in_the_crystal_Å": 8.4, "shortest_contact_between_layers_Å": 4.64}, "ground_state": {"method": "r²SCAN+rVV10", "program": "dft", "energy_above_hull_meV_per_atom": 32, "magnetic_order": "none"}, "notes_on_the_results": {"notes": ["Those differ slightly, which adds to the error of any difference between the runs, and can by itself fail a check.", "The shortest contact between the crystal's layers is Sr–Sr, which may be partly a chemical bond, unlike those in the van der Waals crystals of our tests.", "The remaining notes are on the crystal's structure and ground state.", "Another structure of this formula, one built by analogy with a form of EuAl, in space group Pmmn, lies 21 meV per atom below the crystal."]}, "run_times": {"this_property": ["r²SCAN+rVV10 single point (4 atoms, 1,352 k-points): 24 s on 4 vCPUs (AMD EPYC).", "r²SCAN+rVV10 single point (4 atoms, 1,352 k-points): 14 s on 16 vCPUs (AMD EPYC).", "r²SCAN+rVV10 single point, 2 runs (4 atoms, cell with vacuum): 12 s (169 k-points) and 12 s (144 k-points) on 4 vCPUs (AMD EPYC).", "r²SCAN+rVV10 relaxation in a fixed cell, 3 runs (4 atoms, 169 k-points, cell with vacuum): from 25 s (3 steps) to 40 s (4 steps) on 4 vCPUs (AMD EPYC), summing to 94 s.", "r²SCAN+rVV10 single point with band energies (4 atoms, 144 k-points, bands at 90 k-points, cell with vacuum): 17 s on 4 vCPUs (AMD EPYC).", "Together these used 14 vCPU-minutes."]}}